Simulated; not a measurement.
{"formula": "PrNiGe2", "space_group": "Cmcm", "property": "surface energy and work function", "of": {"face": "(0 0 1)", "termination": "PrNiGe2, with PrNiGe2 at 2.11 Å beneath it as cut"}, "method": {"name": "r²SCAN on a slab", "program": "our DFT code", "known_error": "In our r²SCAN tests, work functions were 0.2 eV too low on average and up to 0.7 (37 faces of 16 crystals), and five elements' mean surface energies within 21% of measurement; compounds' are untested."}, "notes": ["The slab has no spin, so any moment that Ni would take up at the face is left out.", "The surface stress is rough: in our test on one face of a metal, it went from 0.8 to 1.9 N/m with the mesh and the thickness.", "The cut breaks 16.8 Pr–Ge (3.18 to 3.19 Å), 11.2 Pr–Ni (3.25 Å), 5.6 Ni–Ge (2.39 Å) and 2.8 Ge–Ge (2.56 Å) bonds per nm², for the two new faces together.", "The slab is bare and stoichiometric. A learned potential (PET-OMat) chose its cut and starting positions, from which r²SCAN relaxed it. A reconstruction may have been missed, and no other thickness was tried.", "The remaining notes are on the crystal's structure and ground state.", "Pr is calculated as trivalent, with its 4f electrons held in the core, so their moment and levels are left out. Its PAW file is pslibrary's, regenerated with an added f projector that was set by agreement with VASP."], "values": {"surface_energy_J_per_m2": 1.12, "work_function_eV": 3.94, "tensile_surface_stress_averaged_over_directions_N_per_m": 2.3, "outer_atoms_move_out_from_slab_middle_A": {"Pr": -0.05, "Ni": -0.11, "Ge": {"least": 0.01, "greatest": 0.14}}}, "structure": {"cell": {"a": 4.27, "b": 16.732, "c": 4.214}, "sites": [["Pr", "4c", 0, 0.1083, 0.25], ["Ni", "4c", 0, 0.3172, 0.25], ["Ge", "4c", 0, 0.4568, 0.25], ["Ge", "4c", 0, 0.7497, 0.25]], "relaxed_in": "r²SCAN", "starting_structure": "a calculated one from the Materials Project", "slab": {"atoms": 24, "thickness_A": 12.6, "surface_cell": {"a": 4.27, "b": 8.63, "gamma": 75.7}}}, "ground_state": {"method": "r²SCAN", "program": "our DFT code", "energy_above_hull_meV_per_atom": 0, "magnetic_order_without_4f_moments": "none"}, "run_times": {"this_property": ["The learned potential PET-OMat, first guess at the structure, which DFT may not use (8 atoms): 8 s on 4 vCPUs (Intel Xeon).", "The learned potential PET-OMat, screening and relaxations of candidate slabs, 3 runs (at most 112 atoms): from 20 s (1 face) to 2.4 min (13 faces) on 16 vCPUs, summing to 3.2 min.", "Our DFT code, r²SCAN relaxation in a fixed cell, 3 runs (cell with vacuum): from 17 s (16 atoms, 81 k-points, 5 steps) to 67 s (32 atoms, 28 k-points, 6 steps) on 16 vCPUs (AMD EPYC), summing to 2.0 min.", "Our DFT code, r²SCAN single point, 6 runs: from 15 s (16 atoms, 169 k-points, cell with vacuum) to 63 s (32 atoms, 60 k-points, cell with vacuum) on 16 vCPUs (AMD EPYC), summing to 3.2 min.", "Together these used 2.2 vCPU-hours.", "These runs were for 3 cuts of its faces together."]}}